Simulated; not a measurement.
{"formula": "Zr5Te4", "space_group": "I4/m", "property": "dilute substitutional solute", "of": {"solute": "Zn"}, "method": {"name": "r²SCAN supercell, relaxed in a fixed cell and corrected for its strain", "program": "dft", "known_error": "In pure non-magnetic metals, plain r²SCAN missed 22 measured heats of solution by 0.13 eV on average and up to 0.5, 32 changes of volume by 0.6 Å³ and up to 3.8, with transition metals' the worst, and 18 bindings with a vacancy by 0.07 eV and up to 0.2, and all three heats at saturation were 0.3 to 0.7 eV too high; no compound was checked."}, "notes": ["One atom of Zn took the place of one of Zr or Te in a supercell of 54 atoms that repeats every 10.9 Å, and the atoms were relaxed in the fixed cell. Each of three unlike sites was calculated.", "An element's sites are numbered in the order in which the structure lists them.", "The values leave out spin–orbit coupling."], "values": {"replaces": "Zr", "site": ["Zr", "2a", 0, 0, 0], "heat_of_solution_from_its_element_eV": 0.78, "chemical_potential_of_the_replaced_atom_for_that_heat_from_its_element_eV": -0.33, "heat_of_solution_at_saturation_eV": 1.17, "change_of_volume_Å3_per_solute_atom": -7.7}, "structure": {"cell": {"a": 10.862, "c": 3.882}, "sites": [["Zr", "2a", 0, 0, 0], ["Zr", "8h", 0.3091, 0.3691, 0], ["Te", "8h", 0.0529, 0.2794, 0]], "relaxed_in": "r²SCAN", "starting_structure": "a measured one from the Crystallography Open Database"}, "ground_state": {"method": "r²SCAN", "program": "dft", "energy_above_hull_meV_per_atom": 0, "magnetic_order": "none"}, "notes_on_the_results": {"notes": ["Its heat of solution on Zr1 is 0.78 eV, counted from hcp Zn (space group P6_3/mmc). That is for the growth of the host that favours the solute most, with a chemical potential, counted from the element at 0 K, of −0.33 eV for Zr, in equilibrium with solid ZrTe from the Materials Project. The heat would be 1.01 eV on Te and 1.48 eV on Zr2, in the growth that favours each. So those differences needn't be site preferences. The Zn prefers the site of Zr1 to that of Te by 0.55 eV where the host is grown poorest in Zr, and the site of Te to that of Zr1 by 0.02 eV where it is poorest in Te. At saturation the heat on Zr1 is 1.17 eV, with chemical potentials, counted from the elements at 0 K, of −0.39 eV for Zn and −0.33 eV for Zr, in equilibrium with solid ZrTe from the Materials Project and solid ZrZn₂ from the Materials Project. The higher the heat at saturation, the less dissolves.", "With the Zn on Zr1, relaxing moves the nearest atoms: 4 Te by 0.16 Å outwards; 8 Zr by 0.10 Å inwards. The Zn stays on the site, and as nearest neighbours has 8 Zr at 3.07 Å and 4 Te at 3.25 Å. By the cell's stress and the host's bulk modulus, each atom of Zn would shrink the crystal by 7.7 Å³, or 30% of a mean atom's volume. This state has no moments, and no run started with one on the solute.", "On Te the Zn would change the volume by −2.4 Å³, and has 6 Zr at 2.74 to 2.99 Å. On Zr2 it would change the volume by +2.7 Å³, ends 0.63 Å off the site, and has 4 Zr at 2.75 to 3.14 Å and 4 Te at 2.92 to 2.97 Å.", "No site between the atoms was calculated. Each cell was relaxed again after the Zn had been pushed 0.3 Å off its place, so that no symmetry could hold it. That gained no more than 0.02 eV. A lower form may still have been missed. Zero-point motion and the entropy of vibrations are left out."]}, "run_times": {"this_property": ["Choice of a supercell: 2 s on 16 vCPUs (AMD EPYC).", "r²SCAN single point (9 atoms, 648 k-points): 60 s on 4 vCPUs (AMD EPYC 7R43).", "r²SCAN single point, 8 runs: from 9 s (9 atoms, 648 k-points) to 4.0 min (54 atoms, 3×3×3 k-mesh, spin-polarised) on 16 vCPUs (AMD EPYC), summing to 15 min.", "r²SCAN relaxation in a fixed cell, 9 runs (54 atoms, 3×3×3 k-mesh): from 27 s (5 steps) to 2.9 min (7 steps) on 16 vCPUs (AMD EPYC), summing to 15 min.", "Together these used 8.0 vCPU-hours.", "Its runs, timed or not, include those on the perfect crystal, but not any shared ones behind its elements' energies and its competing phases."]}}